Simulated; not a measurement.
{"formula": "SrIr4Zn8", "space_group": "I4/mmm", "property": "Bader charges", "method": {"name": "r²SCAN, with Bader's analysis of the density", "program": "our DFT code", "known_error": "In our tests on over 100 crystals, our DFT code's and VASP's mean charges of an element differed by 0.01 e in the median, and by about 0.3 e at most, in perchlorates, where our DFT code's match a calculation with all the electrons."}, "notes": ["A Bader charge is not an oxidation state: in a salt it's usually smaller, and in an alloy it also counts how the atoms share the space.", "Our own script averages the atoms' charges, and gives any maximum of the density on a bond between two like atoms of a non-metal or metalloid to those atoms.", "Electrons between the atoms, as in an electride, count as an atom's unless the density has a maximum there.", "The values leave out spin–orbit coupling."], "values": {"mean_charges_e": {"Sr": 1.36, "Ir": -1.0, "Zn": 0.33}, "mean_basin_volumes_Å3": {"Sr": 16.4, "Ir": 20.7, "Zn": 13.5}}, "structure": {"cell": {"a": 8.624, "c": 5.571}, "sites": [["Sr", "2a", 0, 0, 0], ["Ir", "8f", 0.25, 0.25, 0.25], ["Zn", "8i", 0.3328, 0, 0], ["Zn", "8j", 0.2646, 0.5, 0]], "relaxed_in": "r²SCAN", "starting_structure": "a calculated one from the Alexandria database"}, "ground_state": {"method": "r²SCAN", "program": "our DFT code", "energy_above_hull_meV_per_atom": 15, "magnetic_order": "none"}, "run_times": {"this_property": ["Our DFT code, r²SCAN single point with Bader charges (13 atoms, 384 k-points): 41 s on 4 vCPUs (AMD EPYC)."]}}